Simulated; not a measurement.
{"formula": "Tb3Mn2C6", "space_group": "P6_3/m", "property": "plasma frequency and Fermi velocity", "method": {"name": "r²SCAN", "program": "Our DFT code and BoltzTraP2 26.3.1", "known_error": "In our tests on 28 metals, its plasma frequencies missed the measured ones by 13% in the median and were mostly too high, most of all in the magnets Fe and FeSn, at 1.7 and 2.6 times the measured."}, "notes": ["BoltzTraP2 interpolated the bands from 260 irreducible k-points. The sums over the Fermi surface are at 300 K, without spin–orbit coupling. The plasma frequency is Drude's, unscreened. All electrons are taken to have one mean free path λ, which isn't calculated. Correlations that make electrons heavier are left out.", "These are the figures of the magnetic order that is given, and can change much with that order.", "The remaining notes are on the crystal's structure and ground state.", "Tb is calculated as trivalent, with its 4f electrons held in the core, so their moment and levels are left out. Its PAW file is pslibrary's, regenerated with an added f projector that was set by agreement with VASP.", "r²SCAN can give a metal moments that are too large, or that the real one lacks, and can choose the wrong order."], "values": {"plasma_frequency_eV": 2.27, "rms_fermi_velocity_1e5_m_per_s": 3.66, "resistivity_times_mean_free_path_1e-16_ohm_m2": 37.0, "lowest_plasma_frequency_eV": 1.99, "highest_plasma_frequency_eV": 2.4, "resistivity_times_mean_free_path_along_best_axis_1e-16_ohm_m2": 34.5, "resistivity_times_mean_free_path_along_worst_axis_1e-16_ohm_m2": 43.3, "spin_polarisation_of_current_percent": -5}, "structure": {"cell": {"a": 8.113, "c": 5}, "sites": [["Tb", "6h", 0.3802, 0.0643, 0.25], ["Mn", "2b", 0, 0, 0], ["Mn", "2c", "1/3", "2/3", 0.25], ["C", "6h", 0.035, 0.8063, 0.25], ["C", "6h", 0.1367, 0.7147, 0.25]], "relaxed_in": "r²SCAN", "starting_structure": "a calculated one from the Materials Project"}, "ground_state": {"method": "r²SCAN", "program": "our DFT code", "energy_above_hull_meV_per_atom": 13, "magnetic_order_without_4f_moments": "ferromagnetic"}, "notes_on_the_results": {"notes": ["The plasma frequency is 2.40 eV in the ab plane and 1.99 along c, with a root mean square of 2.27.", "The resistivity times λ is 34.5 × 10⁻¹⁶ Ω m² in the ab plane and 43.3 along c, with a harmonic mean of 37.0.", "The mean plasma frequency is 1.57 eV for the majority spin and 1.65 eV for the minority spin, which add in squares. In these sums the two spins have 0.09 and 0.10 states per eV and atom, with root-mean-square velocities of 3.63 and 3.69 × 10⁵ m/s. With one relaxation time, the current's spin polarisation is 5%, in favour of the minority spin."]}, "run_times": {"this_property": ["Our DFT code, r²SCAN single point with band energies, 5 runs (22 atoms, 360 k-points, spin-polarised): from 35 s (bands at 48 k-points) to 69 s (bands at 320 k-points) on 16 vCPUs (AMD EPYC), summing to 4.2 min.", "BoltzTraP2, band interpolation and Boltzmann transport, 3 runs (22 atoms, 9 bands): from 3 s (260 irreducible k-points) to 5 s (84 irreducible k-points) on 4 vCPUs (AMD EPYC), summing to 12 s.", "Together these used 68 vCPU-minutes."]}}